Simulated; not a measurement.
{"formula": "Ti2FePtSb2", "space_group": "I-42d", "property": "electronic permittivity and Born charges", "method": {"name": "HSE06 perturbation theory, with the ions held, on the structure from r²SCAN", "program": "dft", "known_error": "In our tests of HSE06 on 19 crystals without moments, the electronic permittivity was typically 2% from the measured one, and at worst 35% too low."}, "notes": ["The indices and the reflectance, at normal incidence, hold well below the gap and above the vibrations, and the polarisability is by Clausius and Mossotti's relation. A single permittivity is a mean over directions, and the single index and the reflectance follow from the mean electronic permittivity. The principal indices are listed lowest first, and the birefringence is their spread.", "Tensors have x along a and y in the plane of a and b, and a Born tensor is that of the atom at its site's listed position, with a row for each direction of the field.", "The structure's stability wasn't tested in HSE06.", "The values leave out spin–orbit coupling."], "caution": "Some of these results are doubtful; see the notes after them.", "structure": {"cell": {"a": 6.056, "c": 11.966}, "sites": [["Ti", "8d", 0.2374, 0.25, 0.125], ["Fe", "4a", 0, 0, 0], ["Pt", "4b", 0, 0, 0.5], ["Sb", "8d", 0.769, 0.25, 0.125]], "relaxed_in": "r²SCAN", "starting_structure": "a calculated one from the Open Quantum Materials Database"}, "values": {"electronic_permittivity": 17.4, "refractive_index": 4.18, "principal_refractive_indices": [4.15, 4.19, 4.19], "birefringence": 0.039, "reflectance_below_the_gap": 0.377, "electronic_polarisability_Å3_per_formula_unit": 22.2, "electronic_permittivity_tensor": [[17.6, 0, 0], [0, 17.6, 0], [0, 0, 17.2]], "born_charges_e": [{"site": "Ti", "mean": 3.27, "tensor": [[3.2, 0, 0], [0, 3.33, 0.87], [0, 0.79, 3.28]]}, {"site": "Fe", "mean": -7.18, "tensor": [[-7.16, 0.64, 0], [-0.64, -7.16, 0], [0, 0, -7.22]]}, {"site": "Pt", "mean": -4.14, "tensor": [[-4.11, -0.28, 0], [0.28, -4.11, 0], [0, 0, -4.2]]}, {"site": "Sb", "mean": 2.39, "tensor": [[2.41, 0, 0], [0, 2.33, 0.14], [0, 0.21, 2.43]]}]}, "ground_state": {"method": "r²SCAN", "program": "dft", "energy_above_hull_meV_per_atom": 0, "magnetic_order": "none"}, "notes_on_the_results": {"notes": ["Where the gap without exact exchange is narrow or closed, as it is here, HSE06's electronic permittivity can be far off.", "The remaining notes are on the crystal's structure and ground state.", "Without spin–orbit coupling, a narrow gap in r²SCAN of a compound of Sb, Te, Hg or Tl can be too wide as well as too narrow."]}, "run_times": {"this_property": ["HSE06 single point (12 atoms, 36 k-points): 20 s on 16 vCPUs (AMD EPYC).", "HSE06 DFPT permittivity and Born charges with their ground state (12 atoms, 36 k-points, further k-points of its own for the field's response): 68 s on 16 vCPUs (AMD EPYC).", "Together these used 23 vCPU-minutes."]}}